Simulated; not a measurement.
{"formula": "Ba2Pd4GaSn3", "space_group": "P-4m2", "property": "optical response and colour of a metal", "method": {"name": "r²SCAN", "program": "dft", "known_error": "In our tests on 21 metals, its reflectance near 633 nm missed the measured one by 4 percentage points in the median, but by 19 to 28 in copper, TiN and AuAl₂, and in an earlier test by 38 in VN."}, "notes": ["The spectrum is that of independent particles, without local fields or spin–orbit coupling. The free electrons' damping isn't calculated, but taken as 0.1 eV. The transitions between bands are smeared by 0.1 eV, and their lifetimes, which would smooth peaks and dips, are left out.", "A reflectance is a flat surface's at normal incidence, and the colour is that of its mirror reflection in daylight. They and ε are means over polarisations. The film is free-standing and has that mean ε, and the sunlight is AM1.5G. The sphere is far smaller than the wavelength, and a value for a range is a mean over photon energy.", "The lowest plasmon is taken as the first energy at which ε₁ rises through zero with an ε₂ under 2, or under 5 if that zero is sharp. The strongest peak of energy loss can lie far higher. Over 8 eV ε₁ often grazes zero, so the plasmon can be many eV wide, and another zero could have counted. Its energy hasn't been tested against measurement."], "structure": {"cell": {"a": 4.714, "c": 10.718}, "sites": [["Ba", "2g", 0, 0.5, 0.2516], ["Pd", "1a", 0, 0, 0], ["Pd", "1b", 0.5, 0.5, 0], ["Pd", "2g", 0, 0.5, 0.6211], ["Ga", "1c", 0.5, 0.5, 0.5], ["Sn", "1d", 0, 0, 0.5], ["Sn", "2g", 0, 0.5, 0.8791]], "relaxed_in": "r²SCAN", "starting_structure": "a calculated one from the Alexandria database"}, "values": {"unscreened_plasma_energy_of_free_electrons_eV": 4.21, "least_unscreened_plasma_energy_over_polarisations_eV": 3.26, "polarisation_of_plasmon_and_onset": "across c", "lowest_plasmon_eV": 11.33, "interband_onset_eV": null, "reflectance_percent": {"450 nm": 38, "550 nm": 65, "633 nm": 69, "650 nm": 70}, "permittivity_at_633_nm": {"ε1": -10, "ε2": 9.9}, "interband_ε2": {"0.5 eV": 78, "0.75 eV": 53, "1 eV": 33, "1.25 eV": 23, "1.5 eV": 20, "2 eV": 9.4, "3 eV": 5.3, "5 eV": 6.1}, "plasmonic_quality_−ε1/ε2_at_633_nm": 1.0, "colour_CIELAB": {"L*": 84, "a*": -4, "b*": 22, "C*": 22}, "sunlight_absorbed_by_an_opaque_piece_percent": 35, "daylight_through_a_10_nm_film_percent": 45, "width_of_hyperbolic_range_eV": 0.0, "absorption_of_a_small_sphere_in_water_um2_per_um3": {"400 to 700 nm": 36, "700 to 1350 nm": 4.9}, "mean_interband_ε2_from_800_to_2500_nm": 38}, "ground_state": {"method": "r²SCAN", "program": "dft", "energy_above_hull_meV_per_atom": 36, "magnetic_order": "none"}, "notes_on_the_results": {"notes": ["The free electrons' plasma energy is 4.21 eV (4.6 across c and 3.3 along c). The plasmon is given for light polarised across c, where the crystal conducts best. That polarisation's ε₁ first rises through zero at 3.41 eV, but with an ε₂ of 5.7 that is too damped to count as a plasmon. The lowest zero that is sharp, or has little loss, is the plasmon at 11.33 eV.", "Up to 8 eV, the mean ε₂ of the transitions between bands has a local peak of 6.6 at 4.5 eV. For light polarised across c, the ε₂ of the transitions between bands is already over 1 at 0.3 eV, the lowest energy that is looked at, so no onset is given. A clear window, in which it stays under 1 just above the plasmon, is looked for only where the plasmon lies under 5 eV.", "At 633 nm, depending on the polarisation, it reflects 67% across c and 71% along c, a contrast of 4 points.", "Between 0.5 and 5 eV, a small sphere of it in water absorbs with its most prominent peak at 2.60 eV, where its cross-section for each volume is 58 μm² per μm³ and ε is −2.4 + 3.2i for the polarisation that absorbs most. The sphere's plasmon needs ε₁ near −3.5 and a small ε₂.", "From 2.80 eV to 3.40 eV, ε₁ is negative for one polarisation and positive for another, and that is the widest of several such stretches. But to count as hyperbolic it has to be larger in size than ε₂ in both, and no such range is 0.05 eV wide. Within that stretch it comes nearest at 3.07 eV, where ε is −1.2 + 5.7i across c and 0.94 + 4.4i along c."]}, "run_times": {"this_property": ["r²SCAN single point with independent-particle optics (10 atoms, 256 k-points, 128-point k-mesh for the optics, 175 bands, k·p interpolation between the k-points): 2.7 min on 4 vCPUs (AMD EPYC)."]}}